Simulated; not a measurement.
{"formula": "Ag3Ni2O4", "space_group": "P6_3/mmc", "property": "magnetic ground state among collinear orders", "method": {"name": "r²SCAN+U (U = 2.4 eV on Ni)", "program": "dft", "known_error": "On oxides and halides with a U in our tests, it told rightly whether a magnet has a net moment or is an antiferromagnet in 158 of 184, missed measured ordered moments by 0.3 μB on average, and gave an order to 10 of 11 that really have none. Its competing phases and elements may have used any of our builds. Put on one zero, their energies agreed within 0.13 meV per atom in nine of ten, but about one magnetic run in fifty ended in another state."}, "notes": ["The moments are spins alone, and a site's is that within a sphere whose radius is about 0.4 of its atom's shortest bond.", "A label such as Ag1 counts that element's sites, in the structure's order."], "caution": "Some of these results are doubtful; see the notes after them.", "structure": {"cell": {"a": 2.953, "c": 27.931}, "sites": [["Ag", "2c", "1/3", "2/3", 0.25], ["Ag", "4f", "1/3", "2/3", 0.0405], ["Ni", "4f", "1/3", "2/3", 0.6411], ["O", "4e", 0, 0, 0.1029], ["O", "4f", "1/3", "2/3", 0.1765]], "relaxed_in": "r²SCAN+U (U = 2.4 eV on Ni)", "starting_structure": "a measured one from the Crystallography Open Database"}, "values": {"magnetic_order": "antiferromagnetic", "kind_of_order_is_decided_in_this_method": false, "net_moment_μB_per_formula_unit": 0.0, "site_moments_μB": {"Ag1": [0.09, -0.09], "Ni": [1.33, -1.33], "O1": [0.11, -0.11], "O2": [0.1, -0.1]}, "list_of_orders": [{"order": "parallel spins", "energy_meV_per_magnetic_atom": 0}, {"order": "the ground state's order (spins opposed in none of the Ni–Ni pairs at 2.95 Å, none at 6.08 Å and all at 8.06 Å)", "energy_meV_per_magnetic_atom": 0.4}, {"order": "spins opposed in none of the Ni–Ni pairs at 2.95 Å, half at 6.08 Å and half at 8.06 Å", "energy_meV_per_magnetic_atom": 8.2}, {"order": "spins opposed in none of the Ni–Ni pairs at 2.95 Å, all at 6.08 Å and none at 8.06 Å", "energy_meV_per_magnetic_atom": 15.4}]}, "ground_state": {"method": "r²SCAN+U", "program": "dft", "energy_above_hull_meV_per_atom": 20}, "notes_on_the_results": {"notes": ["By their coarse meshes of k-points, the list's energies can be several meV off.", "In r²SCAN the crystal comes out ferromagnetic instead.", "The magnetic order is undecided, since the lowest states are too close to rank with confidence. One of them has a net moment of 2.2 μB per formula unit, and the values are for another. Spins are parallel out to 7.95 Å, and opposed in all of the Ni–Ni pairs at 8.06 Å and in none at 8.48 Å. The spins form (001) layers 6.1 to 7.9 Å apart, two up and two down.", "This is the lowest state found from 11 collinear starts. The list's distances and energies, per Ni, are from rougher runs with fewer k-points, on the structure relaxed from parallel spins. With the full k-points, and relaxed only where that promised a gain, this state lies 2.3 meV per Ni below parallel spins. Relaxing this order promised next to no gain, so its structure is the one to which the parallel start relaxed. The list leaves out further states, from +16.6 up.", "The electrons with a U may settle in several states, and this is the lowest that a search found in this cell.", "The crystal comes out as a metal with its U, which suits insulators: a U favours moments, and an order of charges or orbitals that would open a gap can be missed."]}}